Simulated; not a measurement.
{"formula": "Pb2ZrTiO6", "space_group": "Cm", "property": "Raman spectrum", "method": {"name": "harmonic modes at Γ, from force constants, Born charges and Raman tensors by perturbation theory in r²SCAN, with Placzek's formula for a powder's areas at 532 nm and 300 K, off resonance", "program": "The DFT code, with our own scripts for the modes, their symmetries and their areas", "known_error": "In our tests on 40 insulators, half of 110 measured Raman lines were met within 1.4%, and nine in ten within 7%; the line of largest area was the one that is measured strongest in 8 of 10 crystals (whose spectra we took from memory), and no efficiency was set against a measured one."}, "notes": ["Strongest means of largest area. Widths aren't calculated, and a narrow line may stand taller.", "Only a few kinds of bond are examined in naming a mode's motion, so it may also stretch others.", "Polar modes are given at their transverse frequencies, with only the Raman area that is scattered within about 15 cm⁻¹ of those. Their longitudinal and oblique waves scatter at other frequencies, and are left out of the lines, the total and the shares.", "Wavevectors q are in the reciprocal axes of the conventional cell.", "The vibrations are calculated without spin–orbit coupling, which can shift them with such heavy atoms.", "The remaining notes are on the crystal's structure and ground state.", "In a wide-gap oxide of Ti, V, Nb, Ta, Mo or W, the gap in r²SCAN is typically 0 to 15% below the measured edge of absorption, by our tests.", "With spin–orbit coupling a gap in r²SCAN is usually too narrow, so it needn't be nearer the real one than the gap without."], "caution": "Some of these results are doubtful; see the notes after them.", "structure": {"cell": {"a": 5.962, "b": 5.804, "c": 7.983, "beta": 90.44}, "sites": [["Pb", "2a", 0, 0, 0], ["Pb", "2a", 0.001, 0, 0.5207], ["Zr", "2a", 0.4454, 0, 0.2727], ["Ti", "2a", 0.4693, 0, 0.7731], ["O", "2a", 0.3984, 0, 0.0136], ["O", "2a", 0.4001, 0, 0.5399], ["O", "4b", 0.1559, 0.2506, 0.7797], ["O", "4b", 0.1641, 0.2363, 0.2844]], "relaxed_in": "r²SCAN", "starting_structure": "a calculated one from the Alexandria database"}, "values": {"lines_allowed_by_symmetry": 27, "strongest_line_cm-1": 54, "strongest_line_percent_of_area": 15, "strongest_line_efficiency_1e-9_per_cm_per_sr": 330, "total_efficiency_1e-9_per_cm_per_sr": 2300, "lines": [{"frequency_cm-1": 33, "symmetry": "A″", "area_percent_of_strongest": null, "kinetic_energy_and_motion": "Pb 95%"}, {"frequency_cm-1": 54, "symmetry": "A′", "area_percent_of_strongest": 100, "kinetic_energy_and_motion": "O 49%, Pb 34%"}, {"frequency_cm-1": 74, "symmetry": "A′", "area_percent_of_strongest": "<1", "kinetic_energy_and_motion": "Pb 97%"}, {"frequency_cm-1": 77, "symmetry": "A″", "area_percent_of_strongest": 20, "kinetic_energy_and_motion": "O 48%, Pb 34%"}, {"frequency_cm-1": 99, "symmetry": "A′", "area_percent_of_strongest": 7, "kinetic_energy_and_motion": "Pb 83%"}, {"frequency_cm-1": 137, "symmetry": "A′", "area_percent_of_strongest": 51, "kinetic_energy_and_motion": "Zr 52%, Pb 30%, O 17%"}, {"frequency_cm-1": 141, "symmetry": "A″", "area_percent_of_strongest": 6, "kinetic_energy_and_motion": "O 42%, Zr 39%, Ti 17%"}, {"frequency_cm-1": 161, "symmetry": "A′", "area_percent_of_strongest": 45, "kinetic_energy_and_motion": "O 39%, Ti 38%, Pb 21%"}, {"frequency_cm-1": 176, "symmetry": "A″", "area_percent_of_strongest": 11, "kinetic_energy_and_motion": "O 87%"}, {"frequency_cm-1": 210, "symmetry": "A′", "area_percent_of_strongest": 28, "kinetic_energy_and_motion": "Zr 53%, O 38%"}, {"frequency_cm-1": 219, "symmetry": "A″", "area_percent_of_strongest": 15, "kinetic_energy_and_motion": "O 96%"}, {"frequency_cm-1": 237, "symmetry": "A″", "area_percent_of_strongest": 12, "kinetic_energy_and_motion": "O 80%, Zr 16%"}, {"frequency_cm-1": 246, "symmetry": "A′", "area_percent_of_strongest": 24, "kinetic_energy_and_motion": "O 67%, Zr 22%"}, {"frequency_cm-1": 268, "symmetry": "A′", "area_percent_of_strongest": 15, "kinetic_energy_and_motion": "O 64%, Ti 27%"}, {"frequency_cm-1": 275, "symmetry": "A″", "area_percent_of_strongest": 24, "kinetic_energy_and_motion": "O 98%"}, {"frequency_cm-1": 305, "symmetry": "A″", "area_percent_of_strongest": 33, "kinetic_energy_and_motion": "O 97%"}, {"frequency_cm-1": 313, "symmetry": "A″", "area_percent_of_strongest": 8, "kinetic_energy_and_motion": "Ti 50%, O 49%"}, {"frequency_cm-1": 313, "symmetry": "A′", "area_percent_of_strongest": 45, "kinetic_energy_and_motion": "O 94%"}, {"frequency_cm-1": 334, "symmetry": "A′", "area_percent_of_strongest": 9, "kinetic_energy_and_motion": "O 98%"}, {"frequency_cm-1": 349, "symmetry": "A′", "area_percent_of_strongest": 31, "kinetic_energy_and_motion": "O 62%, Ti 38%"}, {"frequency_cm-1": 468, "symmetry": "A′", "area_percent_of_strongest": 9, "kinetic_energy_and_motion": "O 68%, Ti 23%"}, {"frequency_cm-1": 496, "symmetry": "A″", "area_percent_of_strongest": 2, "kinetic_energy_and_motion": "O 89%; stretches Ti–O"}, {"frequency_cm-1": 515, "symmetry": "A″", "area_percent_of_strongest": 5, "kinetic_energy_and_motion": "O 95%"}, {"frequency_cm-1": 529, "symmetry": "A′", "area_percent_of_strongest": 23, "kinetic_energy_and_motion": "O 84%; stretches Ti–O"}, {"frequency_cm-1": 563, "symmetry": "A′", "area_percent_of_strongest": 22, "kinetic_energy_and_motion": "O 94%"}, {"frequency_cm-1": 605, "symmetry": "A′", "area_percent_of_strongest": 98, "kinetic_energy_and_motion": "O 90%; stretches Ti–O"}, {"frequency_cm-1": 718, "symmetry": "A′", "area_percent_of_strongest": 39, "kinetic_energy_and_motion": "O 99%; stretches Ti–O"}], "optical_modes_by_where_symmetry_allows_them": {"Raman and infrared": "16A′ + 11A″"}, "mean_electronic_permittivity": 5.79}, "measured": ["Measured on PbZr0.5Ti0.5O3 (perovskite, P4mm): electronic permittivity 5.64 (film, spectroscopic ellipsometry)."], "ground_state": {"method": "r²SCAN", "program": "dft", "energy_above_hull_meV_per_atom": 29, "magnetic_order": "none"}, "notes_on_the_results": {"notes": ["Its lines under 50 cm⁻¹ aren't counted among the strongest, in the shares or in the efficiencies. They lie close to the laser's own line, and their areas go nearly as the inverse square of an unsure frequency. As calculated, and in percent of the strongest line above 50 cm⁻¹, the area is 5 at 33 cm⁻¹.", "The line at 605 cm⁻¹ is 98% as strong as the strongest, so a small error could make them change places.", "In the vibration at 54 cm⁻¹, with the largest move of an atom taken as 0.1 Å, the first-order changes of length include −0.02 to +0.02 Å for Ti–O (1.83 to 1.97 Å long, and changing most at 1.90), −0.02 to +0.02 Å for Zr–O (2.01 to 2.17 Å long, and changing most at 2.15) and −0.12 to +0.08 Å for Pb–O (2.38 to 2.82 Å long, and changing most at 2.82).", "For the three strongest lines above 50 cm⁻¹, the sites with at least 15% of the kinetic energy are: O4 (26%) and Pb1 (24%) in the A′ line at 54 cm⁻¹; O3 (76%) in the A′ line at 605 cm⁻¹; Zr (52%), Pb2 (21%) and O4 (15%) in the A′ line at 137 cm⁻¹. An element's sites are numbered in the structure's order.", "Its harmonic spectrum, by frozen waves, has a mode of 31i cm⁻¹ at the zone-boundary point q = (1, 0, 0), so the crystal may distort at 0 K, and all of this is for the undistorted structure.", "The remaining notes are on the crystal's structure and ground state.", "Another structure of this formula, one from the Materials Project in space group P4mm, lies 8 meV per atom below the crystal."]}, "run_times": {"this_property": ["r²SCAN DFPT Γ-point phonons, permittivity and Born charges with their ground state (10 atoms, 64 k-points, further k-points of its own for the field's response): 21 s on 16 vCPUs (AMD EPYC).", "r²SCAN DFPT Γ-point phonons with their ground state (10 atoms, 300 k-points): 40 s on 16 vCPUs (AMD EPYC).", "r²SCAN DFPT Raman tensors and χ⁽²⁾ with their ground state (10 atoms, 32 k-points, 108-point k-mesh for the density and further k-points of its own for the field's response): 43 s on 16 vCPUs (AMD EPYC).", "Together these used 28 vCPU-minutes."]}}